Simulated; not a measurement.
{"formula": "K3Eu(BO3)2", "space_group": "Pnnm", "property": "magnetic ordering temperature, exchange couplings and magnons", "method": {"name": "r²SCAN+U (U = 5.4 eV on Eu) linear response, with a classical Monte Carlo", "program": "The DFT code and UppASD 6.0.2", "known_error": "Our tests had too few crystals with such spins to give its error."}, "notes": ["The spins are turned slightly, with all the electrons free to relax, and the energy is mapped on E = −Σ J e·e over pairs of unit vectors, so a positive J favours parallel spins.", "The response is on a k-mesh of 64 points, with 252 empty bands and a smearing of 0.05 eV.", "The remaining notes are on the crystal's structure and ground state.", "r²SCAN puts Eu's filled 4f levels too high, which narrows the gap of a compound of divalent Eu or closes it, and its volume can be 5% too small. It also binds trivalent Eu too weakly, by about 0.6 eV for each Eu atom beyond its usual error, in our test against measurement.", "Beside the open 4f shell of trivalent Ce, Eu or Yb, the gap in r²SCAN usually opens at the 4f levels, and was 4 to 8 times too narrow in our tests on five oxides.", "r²SCAN can choose the wrong magnetic order, or give one to a crystal that really has none."], "caution": "Some of these results are doubtful; see the notes after them.", "structure": {"cell": {"a": 6.854, "b": 9.497, "c": 5.596}, "sites": [["K", "2a", 0, 0, 0], ["K", "4g", 0.2298, 0.3317, 0], ["Eu", "2d", 0, 0.5, 0.5], ["B", "4g", 0.2375, 0.6656, 0], ["O", "4g", 0.2996, 0.804, 0], ["O", "8h", 0.2052, 0.5967, 0.2142]], "relaxed_in": "r²SCAN", "starting_structure": "a guess, made by putting other elements into another crystal's structure, and relaxing or resizing it with learned potentials"}, "values": {"curie_temperature_K": null}, "ground_state": {"method": "r²SCAN", "program": "dft", "energy_above_hull_meV_per_atom": 0, "magnetic_order": "ferromagnetic"}, "notes_on_the_results": {"notes": ["In this calculation it is an insulator. Its spins are Eu 6.00 μB, with what they induce around them.", "No coupling reaches 0.01 meV, so its spins are as good as free, and there are no values.", "In our tests this response put near neighbours' couplings up to about 4 meV too far in favour of the order that it started from. With couplings as weak as these, that can decide whether the order is stable, and raise its temperature and its magnons' energies and speeds.", "The remaining notes are on the crystal's structure and ground state.", "Its Eu has a moment of about 6 μB, which marks it as trivalent, or nearly so. The real trivalent ion has no moment in its ground state, since its orbital moment, which is left out here, cancels its spin. r²SCAN also puts its one empty majority-spin 4f level at or just above the Fermi level, which closes any real gap or makes it far too narrow."]}, "run_times": {"this_property": ["r²SCAN+U single point (24 atoms, 54 k-points, spin-polarised, light settings): 16 s on 16 vCPUs (Intel Xeon).", "r²SCAN+U single point with exchange couplings (24 atoms, 64 k-points, spin-polarised): 10 min on 16 vCPUs (Intel Xeon).", "Together these used 2.8 vCPU-hours."]}}